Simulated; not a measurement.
{"material": "amorphous Hf₄₆Al₃₈Si₁₆ oxide", "nominal_atomic_percent": {"Al": 13.52, "Hf": 16.37, "O": 64.41, "Si": 5.69}, "how_its_cells_were_made": "The learned potential PET-MAD-S 1.6 cooled 6 melts of about 103 atoms (starting temperature 3700 to 4300 K) at 81 to 95 K/ps, with its pressure corrected to DFT's, to 45% of their starting temperature, and then to 300 K in a few ps. VASP, in r²SCAN+rVV10 without spin, then relaxed each glass's atoms and volume at 0 K. Springs kept the hot anions from pairing. So fast a quench leaves more disorder than a real glass has, and the composition may really crystallise or unmix.", "cell": "Number 2 of 6. One cell's values scatter about the glass's.", "atoms_in_the_cell": {"Al": 14, "Hf": 17, "O": 67, "Si": 6}, "structure": {"method": "A learned potential's quench, last relaxed in r²SCAN+rVV10 by our DFT code.", "cubic_cell_side_angstrom": 10.664, "positions_angstrom": {"Al": [[10.1, 10.32, 0.87], [2.88, 10.08, 7.25], [7.58, 8.81, 1.94], [5.32, 3.05, 1.82], [1.03, 4.28, 5.32], [1.18, 4.22, 1.86], [6.93, 8.83, 9.43], [10.16, 5.62, 3.58], [0.2, 1.2, 8.57], [5.21, 2.91, 4.88], [6.72, 9.3, 4.54], [0.27, 10.32, 6.01], [9.2, 1.98, 0.19], [3.37, 6.89, 1.81]], "Hf": [[2.26, 9.75, 0.2], [10.66, 8.36, 8.43], [0.08, 7.49, 1.16], [6.77, 6.06, 4.0], [6.12, 0.53, 6.92], [0.46, 4.91, 8.89], [5.7, 5.6, 0.38], [8.2, 6.37, 9.18], [3.36, 7.44, 9.07], [1.47, 1.17, 3.43], [2.83, 2.7, 10.51], [2.65, 2.47, 6.95], [8.11, 3.13, 8.23], [5.2, 0.05, 0.0], [1.51, 7.94, 4.75], [8.63, 4.64, 1.24], [3.78, 5.12, 4.14]], "O": [[0.15, 7.27, 3.42], [6.71, 4.09, 1.57], [2.05, 9.2, 8.62], [4.1, 9.47, 1.5], [1.7, 0.56, 6.63], [7.69, 6.34, 0.58], [6.15, 4.37, 4.72], [7.8, 2.2, 9.91], [0.41, 8.49, 6.38], [4.12, 0.65, 7.36], [0.95, 10.54, 1.76], [6.11, 1.43, 1.76], [2.04, 7.8, 0.9], [5.64, 1.31, 5.2], [10.26, 10.41, 7.75], [9.8, 6.49, 7.63], [0.52, 4.19, 3.56], [1.11, 9.89, 4.41], [9.28, 8.83, 1.53], [3.98, 6.56, 0.1], [4.88, 6.75, 5.0], [3.22, 0.79, 0.37], [3.23, 8.73, 6.07], [7.93, 6.78, 5.52], [8.47, 5.36, 3.16], [8.72, 0.78, 1.43], [10.08, 2.77, 8.27], [10.5, 5.55, 1.63], [7.95, 5.01, 7.38], [8.55, 8.4, 8.88], [6.31, 10.36, 8.87], [3.89, 3.68, 5.78], [10.07, 0.9, 4.99], [10.03, 5.19, 5.41], [4.42, 3.24, 3.3], [7.34, 10.19, 3.03], [4.31, 3.93, 0.66], [7.75, 10.38, 5.54], [1.59, 6.63, 8.62], [0.29, 9.15, 10.39], [9.09, 4.58, 9.72], [4.44, 7.05, 7.53], [2.1, 5.82, 5.07], [8.1, 1.91, 6.55], [6.72, 9.31, 0.49], [5.05, 6.15, 2.46], [6.09, 2.51, 7.72], [2.99, 8.12, 3.27], [1.32, 4.1, 7.13], [5.03, 1.96, 10.0], [1.4, 4.25, 10.51], [1.89, 2.57, 1.82], [1.7, 2.57, 5.04], [7.17, 7.92, 3.36], [6.2, 4.42, 9.4], [5.92, 8.93, 6.27], [2.57, 5.4, 2.41], [3.71, 3.54, 8.59], [1.84, 1.83, 8.87], [9.83, 3.11, 1.31], [3.2, 0.37, 3.4], [6.32, 7.16, 9.39], [10.36, 0.88, 10.23], [5.09, 9.42, 4.01], [4.1, 9.24, 9.77], [7.97, 1.89, 3.79], [10.19, 6.77, 10.01]], "Si": [[8.5, 1.15, 5.19], [5.24, 3.17, 8.94], [7.51, 1.01, 2.51], [3.85, 9.57, 3.1], [8.92, 5.88, 6.38], [4.66, 7.88, 6.16]]}}, "density": {"method": "The volume that VASP's r²SCAN+rVV10 gave after the learned potential's quench.", "known_error": "It was 4% from the measured density (root mean square) in 45 oxide glasses and dense films.", "g_per_cm3": 6.37}, "thermal_conductivity": {"method": "Calculated by the harmonic theory of Allen and Feldman, in r²SCAN+rVV10 without spin, by our plane-wave PAW DFT code. That relaxed the cell's atoms again at its volume, to 0.003 eV/Å, and found its force constants by perturbation theory, at 500 eV and Γ. They were interpolated to 4×4×4 wavevectors, with the long-ranged forces of the Born charges. A mode's diffusivity sums its couplings to the others by the heat flux, and we gave that sum's delta function a Gaussian's standard deviation of 1.3 meV, which is four spacings of the lower half of the modes. The modes have Bose–Einstein statistics, and the structure is frozen at every temperature. Anharmonicity, the long free paths of sound waves, any electrons' heat and a film's interfaces are left out.", "known_error": "It usually reads low, and it failed its check on films. For about 55 bulk oxide glasses at room temperature, it gave a median 0.8 of the measured value, and 0.65 to 1.1 for eight in ten. About a quarter of those were measured as diffusivities, which we multiplied by our own heat capacities. For 19 oxide and nitride films the median was 0.8 too, but that range was 0.5 to 1.6, and it predicted the changes between one laboratory's films no better than assuming none. In–Zn and In–Ga–Zn oxides read 0.45 to 0.75, and no oxide of Hf or Zr could be checked. Other temperatures are nearly unchecked, and the cold values can be much lower still, as Si₃N₄'s was at 100 K.", "at_300_k_w_per_m_k": 0.862, "along_x_y_and_z_at_300_k_w_per_m_k": [0.839, 0.801, 0.947], "by_temperature_w_per_m_k": {"100 K": 0.384, "150 K": 0.558, "200 K": 0.691, "250 K": 0.79, "300 K": 0.862, "400 K": 0.956, "500 K": 1.01, "600 K": 1.04}}, "dielectric_response": {"method": "Perturbation theory in r²SCAN+rVV10 by our DFT code, on a shifted 2×2×2 mesh, with the ions' part from the harmonic modes at Γ. One soft mode can dominate that part in a cell.", "known_error": "These weren't themselves checked against measurements. In 356 oxide cells both constants were a median 2% above those of a method in VASP, whose static constant erred by about 25% against measured oxides. That one was 1.6 to 1.8 times too high for five of nine films with much La or Zr, and only 0.4 to 0.6 of the four highest measured constants, those of Nb₂O₅, SrTa₂O₆, LaLuO₃ and a bismuth borate.", "electronic_dielectric_constant": 3.55, "static_dielectric_constant": 15.4, "mean_born_charges_e": {"Al": 2.91, "Hf": 4.77, "O": -2.13, "Si": 3.47}}, "run_times": ["r²SCAN+rVV10 relaxation, perturbation theory with a field and Allen–Feldman sums in our DFT code (104 atoms): 610 s on 16 vCPUs (AMD EPYC)."]}